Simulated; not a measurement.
{"formula": "LiNiF4", "space_group": "P2_1/c", "property": "effective masses", "method": {"name": "r²SCAN+U without spin–orbit coupling or phonons, as the bare bands' conductivity masses, averaged over each edge's carriers at 300 K", "program": "The DFT code and BoltzTraP2 26.3.1"}, "notes": ["A carrier's mass is the harmonic mean over directions.", "The distance to the next band is the least at one k-point, among the states within 0.1 eV of the edge.", "A density-of-states mass is that of one band with both spins which would hold as many carriers.", "The moments are held in their order, which a real crystal may have lost at 300 K. Another order, even of nearly the same energy, can halve or double a heavy mass.", "These masses can depend strongly on the U, and with the same U two codes differed by a quarter in one of our tests. Real carriers in such a crystal may hop as small polarons, which are left out.", "Coordinates of k are in the reciprocal axes of the conventional cell.", "The remaining notes are on the crystal's structure and ground state.", "In our tests on five chlorides and bromides, the gap in r²SCAN with a U was up to 1.5 eV too narrow. We have tested no fluoride, whose gap may be several eV too narrow.", "r²SCAN+U can choose the wrong magnetic order, or give one to a crystal that really has none."], "caution": "Some of these results are doubtful; see the notes after them.", "structure": {"cell": {"a": 5.329, "b": 4.53, "c": 5.463, "beta": 112.94}, "sites": [["Li", "2a", 0, 0, 0], ["Ni", "2d", 0.5, 0, 0.5], ["F", "4e", 0.1748, 0.1781, 0.3611], ["F", "4e", 0.3566, 0.7205, 0.65]], "relaxed_in": "r²SCAN+U (U = 2.4 eV on Ni)", "starting_structure": "a calculated one from the Open Quantum Materials Database"}, "values": {"electron_mass_mₑ": 6.3, "electron_masses_by_direction_mₑ": {"at 7° from [10−1]": 3.9, "at 5° from [101]": 8.1, "along b": 11}, "electron_density_of_states_mass_mₑ": 5.8, "effective_density_of_conduction_states_at_300_K_per_cm3": 3.5e+20, "conduction_bottom_at": "near k = (0.54, 0.02, −0.26)", "distance_to_the_next_conduction_band_of_its_spin_eV": 0.01, "distance_to_the_conduction_bottom_of_the_other_spin_eV": 1.42, "hole_mass_mₑ": 2.9, "hole_masses_by_direction_mₑ": {"at 11° from c": 1.6, "along b": 3.8, "at 11° from the normal to the bc plane": 5.7}, "hole_density_of_states_mass_mₑ": 2.0, "effective_density_of_valence_states_at_300_K_per_cm3": 7e+19, "valence_top_at": "Γ", "distance_to_the_next_valence_band_of_its_spin_eV": 0.52, "distance_to_the_valence_top_of_the_other_spin_eV": 0.48}, "ground_state": {"method": "r²SCAN+U", "program": "dft", "energy_above_hull_meV_per_atom": 4, "magnetic_order": "ferromagnetic", "kind_of_order_is_decided_in_this_method": false}, "notes_on_the_results": {"notes": ["HSE06 puts the conduction bottom at zone-boundary point k = (0.5, 0, 0), so the electrons' masses may differ from these.", "The gap of these bands, 1.32 eV, is well under HSE06's, 3.05, but HSE06 can overstate the gaps of such compounds, so either may be the nearer.", "The remaining notes are on the crystal's structure and ground state.", "The magnetic order is undecided, since the lowest states are too close to rank with confidence.", "The gap depends on the order: in r²SCAN+U and on the same k-points, another state, with opposed spins and no net moment, has a gap that is 0.16 eV wider."], "on_the_method": {"known_error": "We have no test on magnets or on bands as narrow as its electrons', whose masses depend strongly on the functional and the U, and whose real carriers often hop as small polarons."}}, "run_times": {"this_property": ["r²SCAN+U single point with band energies, 6 runs (12 atoms, 336 k-points, spin-polarised): from 13 s (bands at 1 k-point) to 31 s (bands at 320 k-points) on 16 vCPUs (Intel Xeon), summing to 2.5 min.", "BoltzTraP2, band interpolation and Boltzmann transport (12 atoms, 5 bands, 575 irreducible k-points): 13 s on 4 vCPUs (AMD EPYC).", "Together these used 41 vCPU-minutes."]}}